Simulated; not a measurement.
{"formula": "CuNiF4", "space_group": "P2_1/c", "property": "electric field gradients and quadrupole couplings", "method": {"name": "r²SCAN+U (U = 3 eV on Cu and 2.4 eV on Ni)", "program": "our DFT code", "known_error": "In our tests on 74 crystals, none a known magnet or with a U, 83 quadrupole couplings lay typically 10% from the measured ones, but small ones can be far off, and in four salts with nearly degenerate d orbitals Fe's Mössbauer splittings were mostly 1.6 to 3 times too large."}, "notes": ["The gradients are for atoms at rest. Vzz is the tensor's principal value of largest size. A coupling is the size of eQVzz/h, for the isotope's tabulated quadrupole moment Q (Stone, IAEA, INDC(NDS)-0833, 2021). A site's number counts its element's sites in the structure's order.", "The gradient at Ni is less sure than the known error says. In our repeats of gradients over 0.3 × 10²¹ V/m² that passed our other checks, our DFT code's and VASP's sizes differed by over a quarter at 17 of 48 sites of Ni and 12 of 44 of Ir, against 4% of all others.", "The gradients are those of the magnetic state, whose order, uneven filling of the orbitals or slight distortion can give a site a gradient or an asymmetry that the structure's symmetry forbids. Where it makes a site's atoms differ, the largest is given. An NQR line leaves out the hyperfine field of that order, which would split it.", "The remaining notes are on the crystal's structure and ground state.", "In our tests on five chlorides and bromides, the gap in r²SCAN with a U was up to 1.5 eV too narrow. We have tested no fluoride, whose gap may be several eV too narrow.", "r²SCAN+U can choose the wrong magnetic order, or give one to a crystal that really has none.", "Where Cu is beyond divalent, the gap and the moments can be false: r²SCAN with a U gave both to LaCuO₃, whose films are paramagnetic metals (Wang et al., arXiv:2504.07369, 2025)."], "caution": "Some of these results are doubtful; see the notes after them.", "values": {"sites": {"Cu": {"Vzz_1e21_V_per_m2": 21.4, "asymmetry": 1.0, "isotope": "63Cu", "quadrupole_coupling_size_MHz": 114, "highest_NQR_line_MHz": 65.7}, "Ni": {"Vzz_1e21_V_per_m2": 0.74, "asymmetry": 0.54, "isotope": "61Ni", "quadrupole_coupling_size_MHz": 2.91, "highest_NQR_line_MHz": 1.53}, "F1": {"Vzz_1e21_V_per_m2": 10.2, "asymmetry": 0.83}, "F2": {"Vzz_1e21_V_per_m2": -9.72, "asymmetry": 0.29}}}, "structure": {"cell": {"a": 5.489, "b": 4.601, "c": 5.678, "beta": 110.64}, "sites": [["Cu", "2a", 0, 0, 0], ["Ni", "2d", 0.5, 0, 0.5], ["F", "4e", 0.1594, 0.2061, 0.3758], ["F", "4e", 0.3461, 0.6972, 0.6622]], "relaxed_in": "r²SCAN+U (U = 3 eV on Cu and 2.4 eV on Ni)", "starting_structure": "a guess, made by putting other elements into another crystal's structure, and relaxing or resizing it with learned potentials"}, "ground_state": {"method": "r²SCAN+U", "program": "our DFT code", "energy_above_hull_meV_per_atom": 1, "magnetic_order": "antiferromagnetic"}, "notes_on_the_results": {"notes": ["By Löwdin's projections, Cu's d orbitals hold 9.15 electrons, and dxy + dx²−y² − (dxz + dyz)/2 − dz² is +0.69, with z along the axis of Vzz. These counts move charge from anions to cations, so they compare only between sites with like neighbours, and to about 0.03 electron. A positive imbalance makes Vzz more positive, but uneven p orbitals, which aren't counted, often outweigh it.", "Where the asymmetry is near 1, Vzz's sign and axis say little.", "The remaining notes are on the crystal's structure and ground state.", "The electrons with a U may settle in several states, and this is the lowest that a search found in this cell."]}, "run_times": {"this_property": ["Our DFT code, r²SCAN+U single point with electric field gradients (12 atoms, 294 k-points, spin-polarised): 33 s on 16 vCPUs (AMD EPYC).", "Our DFT code, r²SCAN+U single point (12 atoms, 294 k-points, spin-polarised): 40 s on 16 vCPUs (AMD EPYC).", "Together these used 19 vCPU-minutes."]}}